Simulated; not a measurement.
{"formula": "Cs3Na2I3Cl2", "space_group": "I4/mmm", "property": "effective masses", "method": {"name": "r²SCAN+rVV10 without spin–orbit coupling or phonons, as the bare bands' conductivity masses, averaged over each edge's carriers at 300 K", "program": "The DFT code and BoltzTraP2 26.3.1", "known_error": "In our tests against HSE06 with spin–orbit coupling, r²SCAN's mean masses were 8% off for the electrons of 12 semiconductors and 13% off for the holes of nine, which were mostly too light."}, "notes": ["A carrier's mass is the harmonic mean over directions.", "The distance to the next band is the least at one k-point, among the states within 0.1 eV of the edge.", "Spin–orbit coupling on its heavy atoms can change the masses markedly.", "Spin–orbit coupling splits a degenerate valence top, and can make the holes' density-of-states mass lighter.", "Values are capped at 50 mₑ. A heavier mass is only rough, and the interpolation's noise can make it far too light.", "Coordinates of k are in the reciprocal axes of the conventional cell.", "The remaining notes are on the crystal's structure and ground state.", "The gap of a halide in r²SCAN+rVV10 is typically 25 to 35% too narrow, by our tests.", "With spin–orbit coupling a gap in r²SCAN+rVV10 is usually too narrow, so it needn't be nearer the real one than the gap without."], "values": {"electron_mass_mₑ": 0.37, "electron_masses_by_direction_mₑ": {"in the ab plane": 0.4, "along c": 0.33}, "electron_density_of_states_mass_mₑ": 0.37, "effective_density_of_conduction_states_at_300_K_per_cm3": 5.6e+18, "conduction_bottom_at": "Γ", "distance_to_the_next_conduction_band_eV": 0.35, "hole_mass_mₑ": 2.0, "hole_masses_by_direction_mₑ": {"in the ab plane": 1.4, "along c": "over 50"}, "hole_density_of_states_mass_mₑ": 4.7, "effective_density_of_valence_states_at_300_K_per_cm3": 2.6e+20, "valence_top_at": "zone-boundary point k = (0, 0, 1)", "distance_to_the_next_valence_band_eV": 0.0}, "structure": {"cell": {"a": 5.348, "c": 29.375}, "sites": [["Cs", "2a", 0, 0, 0], ["Cs", "4e", 0, 0, 0.3614], ["Na", "4e", 0, 0, 0.2284], ["I", "2b", 0, 0, 0.5], ["I", "4e", 0, 0, 0.1259], ["Cl", "4d", 0, 0.5, 0.25]], "relaxed_in": "r²SCAN+rVV10", "starting_structure": "a calculated one from the Alexandria database"}, "ground_state": {"method": "r²SCAN+rVV10", "program": "dft", "energy_above_hull_meV_per_atom": 70, "magnetic_order": "none"}, "notes_on_the_results": {"notes": ["The valence band comes within 0.02 eV of its top at Γ too.", "Holes, whose edge lies at the zone-boundary point k = (0, 0, 1): 1.35 mₑ in the ab plane and over 8500 along c, with a harmonic mean of 2.03. Their band comes within 0.02 eV of that edge at Γ, where the gap counts as direct. Their density-of-states mass, with all bands and valleys, is 4.71 mₑ. Two bands meet at the edge, to within 5 meV."]}, "run_times": {"this_property": ["r²SCAN+rVV10 single point with band energies, 2 runs (10 atoms, 25 k-points): 14 s (bands at 1 k-point) and 16 s (bands at 21 k-points) on 4 vCPUs (Intel Xeon).", "r²SCAN+rVV10 single point with band energies, 5 runs (10 atoms, 25 k-points): from 4 s (bands at 39 k-points) to 21 s (bands at 320 k-points) on 16 vCPUs, summing to 66 s.", "BoltzTraP2, band interpolation and Boltzmann transport (10 atoms, 9 bands, 364 irreducible k-points): 7 s on 4 vCPUs (Intel Xeon).", "Together these used 20 vCPU-minutes."]}}